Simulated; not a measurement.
{"formula": "U2Ti", "space_group": "P6/mmm", "property": "Bader charges", "method": {"name": "r²SCAN, with Bader's analysis of the density", "program": "our DFT code", "known_error": "In our tests on over 100 crystals, our DFT code's and VASP's mean charges of an element differed by 0.01 e in the median, and by about 0.3 e at most, in perchlorates, where our DFT code's match a calculation with all the electrons."}, "notes": ["A Bader charge is not an oxidation state: in a salt it's usually smaller, and in an alloy it also counts how the atoms share the space.", "Our own script averages the atoms' charges, and gives any maximum of the density on a bond between two like atoms of a non-metal or metalloid to those atoms.", "Electrons between the atoms, as in an electride, count as an atom's unless the density has a maximum there.", "The values leave out spin–orbit coupling.", "The remaining notes are on the crystal's structure and ground state.", "DFT can miss strong correlation in the 5f bands of uranium, so the real states at the Fermi level may be quite different."], "caution": "The crystal's structure or ground state is in some doubt; see the notes after the results.", "structure": {"cell": {"a": 4.749, "c": 2.784}, "sites": [["U", "2c", "1/3", "2/3", 0], ["Ti", "1b", 0, 0, 0.5]], "relaxed_in": "r²SCAN", "starting_structure": "a measured one from the Crystallography Open Database"}, "values": {"mean_charges_e": {"U": -0.49, "Ti": 0.99}, "mean_basin_volumes_Å3": {"U": 21.8, "Ti": 10.8}}, "ground_state": {"method": "r²SCAN", "program": "our DFT code", "energy_above_hull_meV_per_atom": 0, "magnetic_order": "none"}, "notes_on_the_results": {"notes": ["The remaining notes are on the crystal's structure and ground state.", "Its volume ends 5% smaller than in the measured structure from which it began, which is beyond the usual error."]}, "run_times": {"this_property": ["Our DFT code, r²SCAN single point with Bader charges (3 atoms, 4,704 k-points): 26 s on 4 vCPUs (AMD EPYC)."]}}